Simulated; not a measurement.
{"fragment": "TiI4", "formula": "TiI4", "face": "TiSi(210)", "about": "Part of a network of reactions for the thermal atomic layer deposition of TiSi on itself. The slab was cut from the crystal at rev-vdW-DF2's lattice (a = 6.520, b = 3.632, c = 4.994 Å), and is 8.2 Å thick, with its lowest 56% of atoms held and Si outermost. In rev-vdW-DF2 it had the lowest surface energy of 38 endings of 9 low-index faces that aren't polar, each in its smallest cell, at chemical potentials midway between those of the film's equilibria with its two neighbouring solids. In rev-vdW-DF2's tests of this slab with Cl, CO and an adatom, a finer k-mesh than the energies' moved an energy of adsorption by up to 0.005 eV (0.3%), a wider cell (where the site was the same) by 0.006 eV (0.4%), and more held layers by 0.03 eV (1.6%), where the percentages are of those energies' mean size.", "method": "Plane-wave PAW DFT. rev-vdW-DF2 made the structures and vibrations, from starts that learned potentials proposed, and r²SCAN+rVV10, optB88-vdW and RPBE are single points on those structures. optB88-vdW is close kin to rev-vdW-DF2, so their agreement shows little, and RPBE has no dispersion, so it binds large fragments too weakly. A star marks what is adsorbed. Each fragment is alone in its cell on a clean face, where a film that grows is crowded and rough. Energies are electronic, with no zero-point energy unless they say so. The slab is Ti32Si32, with its lowest 36 atoms held, in a cell of 0.97 nm² by 25 Å, with a dipole correction. Its k-mesh is 2×2 shifted for structures and 3×3 shifted for energies, which are extrapolated from a Gaussian smearing of 0.2 eV. Each energy had a search for lower electronic states. rev-vdW-DF2's also tested for a magnet, and the other methods have spin only where it found one. Free molecules and solids were relaxed in rev-vdW-DF2 too, in cells and meshes of their own, and each method has one cutoff for them and the slab. Atoms count as bonded within 1.22 times the sum of their covalent radii plus 0.1 Å, and hollows of different stacking aren't told apart. Wavenumbers are with the slab held still, so by the reduced mass the stretch of a bond to one of its atoms is too low, by up to about half where that atom is much the lighter.", "search": "The learned potential PET-MAD relaxed 112 starts, which were made by bringing the free molecule down onto the face, and as that could put its centre on the slab, 72 more that were docked. It then tried 96 changes to the lowest. Another learned potential relaxed 144 more starts. DFT relaxed 3 of the proposed structures.", "known_errors": ["Against 9 binding energies of H, O and small molecules on Ru, Rh and Ir, derived from measurements, the mean absolute error was 0.33 eV (29% of the mean size) in rev-vdW-DF2, 0.49 (43%) in r²SCAN+rVV10, 0.33 (29%) in optB88-vdW and 0.29 (25%) in RPBE. In rev-vdW-DF2, all of them were too strong. RPBE's error is mostly that of NH₃ and two alkanes, which it binds too weakly or not at all. In rev-vdW-DF2, 7 differences between them of over 0.2 eV (0.61 on average) were 25% off, and 100% had the right sign. So rev-vdW-DF2 missed our pass mark (0.2 eV and 25%, with differences under 50% off and 85% right in sign). Trends between faces are barely tested. No measured case had a halogen, a precursor or a large ligand, or was on Mo or a compound.", "In all 26 whole reactions that were checked against tabulated enthalpies (of metal halides, carbonyls and RuO₄), all four methods put the way from the gaseous precursor to the film too far uphill, by a mean 1.6 to 1.9 eV a molecule (47% to 57% of the mean size). Their spread doesn't show this error, and how it's shared among the steps is unknown.", "A random 75 early fragments were searched again, about three times as hard and from another seed. In rev-vdW-DF2 that found a state over 0.1 eV lower (3% of a mean formation energy) in 6 of them, by at most 0.8 eV. The larger ones among them had had about 50 to 65 starts on PET-MAD, where later ones have 112."], "first_starts_that_became_something_else_on_PET-MAD": {"TiI3* + I*": 1}, "adsorption_energy_eV": {"reaction": "TiI4(g) → TiI4*", "rev-vdW-DF2": -3.12, "r²SCAN+rVV10": -3.07, "optB88-vdW": -3.03, "RPBE": -1.05, "range": "2.07 eV, 81% of their mean size (0.09 eV without RPBE)", "signs": "agree"}, "formation_energy_eV": {"reaction": "Ti(solid) + 4 HI(g) → TiI4* + 2 H2(g)", "rev-vdW-DF2": -7.61, "r²SCAN+rVV10": -7.84, "optB88-vdW": -7.77, "RPBE": -5.42, "range": "2.42 eV, 34% of their mean size (0.23 eV without RPBE)", "signs": "agree"}, "desorption": {"about": "Whole, by detailed balance with an ideal gas, assuming that every collision sticks with no barrier, on 15 sites a nm². It may react sooner. The adsorbate's atoms vibrate harmonically on a rigid slab, with imaginary modes and those under 50 cm⁻¹ raised to that, which understates the entropy of what is loosely bound.", "°C": [200, 300, 400], "rev-vdW-DF2_zero_point_change_on_adsorbing_eV": 0.01, "free_energy_of_adsorption_at_10_Pa_eV": {"rev-vdW-DF2": [-1.73, -1.45, -1.18], "r²SCAN+rVV10": [-1.68, -1.4, -1.13], "optB88-vdW": [-1.63, -1.36, -1.08], "RPBE": [0.35, 0.62, 0.9]}, "log10_rate_constant_per_s": {"rev-vdW-DF2": [-14.9, -9.3, -5.4], "r²SCAN+rVV10": [-14.3, -8.8, -5.0], "optB88-vdW": [-13.9, -8.4, -4.6], "RPBE": [7.2, 9.0, 10.2], "range": [22.1, 18.3, 15.6], "range_without_RPBE": [1.0, 0.9, 0.8]}}, "in_rev-vdW-DF2": {"bonded": "Ti to 2 Si and 3 Ti; I to 1 Ti (×3); I to 1 Si and 2 Ti", "bonds_to_the_slab_Å": {"Ti1–Si(s)": [2.48, 2.91], "Ti1–Ti(s)": [3.12, 3.2, 3.3], "I2–Ti(s)": [2.85], "I3–Ti(s)": [2.82], "I4–Ti(s)": [2.97, 3.18], "I4–Si(s)": [3.02], "I5–Ti(s)": [2.92]}, "own_bonds_Å": {"Ti1–I2": 2.75, "Ti1–I3": 2.77, "Ti1–I4": 3.0, "Ti1–I5": 2.88}, "bader_charge_e": -0.71, "bader_charges_e": {"Ti1": 1.28, "I2": -0.51, "I3": -0.5, "I4": -0.48, "I5": -0.5}, "work_function_eV": {"clean": 4.59, "with_it": 4.7}, "d_band_centre_of_the_bonded_atoms_when_clean_eV": 1.04, "largest_move_of_a_slab_atom_Å": 0.22, "wavenumbers_cm-1": "32 41 42 57 59 72 78 82 86 90 94 112 147 229 254", "poses_and_their_eV_above_it_on_the_structures_mesh": [["Ti to 2 Si and 3 Ti; I to 1 Ti (×3); I to 1 Si and 2 Ti", 0.0], ["Ti to 2 Si and 1 Ti; I to 1 Ti (×3); I to 1 Si and 2 Ti", 0.08], ["Ti to 1 Si and 1 Ti; I to 1 Ti (×4)", 0.18]], "structure_Å": "Ti1 0.00 0.00 1.60; I2 -1.06 2.37 2.52; I3 1.34 -2.25 2.51; I4 -2.43 -1.70 2.04; I5 2.53 1.23 2.22; Si(s) -0.07 -0.20 -0.87; Ti(s) 2.17 1.01 -0.67; Ti(s) 1.53 -2.08 -0.29; Ti(s) -0.72 2.36 -0.31; Si(s) -2.29 0.37 -0.15; Ti(s) -1.60 -2.28 -0.75; Ti(s) -4.43 -0.99 -0.32"}, "run_times": ["a search for a fragment's poses with the learned potential PET-MAD (69 atoms): 867 s on 16 vCPUs (Intel Xeon).", "relaxations with a learned potential, and not DFT (69 atoms): 26 s on one shared H100.", "rev-vdW-DF2 relaxation of a slab, 4 runs (64 to 69 atoms): 52 to 172 s each on 16 vCPUs (Intel Xeon).", "rev-vdW-DF2 single point on a slab, with a search for lower electronic states, 4 runs (64 to 69 atoms): 60 to 247 s each on 16 vCPUs (AMD EPYC, Intel Xeon).", "r²SCAN+rVV10 single point on a slab, with a search for lower electronic states, 2 runs (64 to 69 atoms): 115 to 346 s each on 16 vCPUs (AMD EPYC, Intel Xeon).", "optB88-vdW single point on a slab, with a search for lower electronic states, 2 runs (64 to 69 atoms): 61 to 72 s each on 16 vCPUs (AMD EPYC, Intel Xeon).", "RPBE single point on a slab, with a search for lower electronic states, 2 runs (64 to 69 atoms): 32 to 54 s each on 16 vCPUs (Intel Xeon).", "rev-vdW-DF2 force constants of an adsorbate by finite differences in the DFT code (69 atoms): 254 s on 16 vCPUs (AMD EPYC)."]}